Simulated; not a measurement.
{"formula": "Be2SnGeAs4", "space_group": "I-4", "property": "shifts of the vibrations at Γ with pressure", "method": {"name": "harmonic modes at Γ, from force constants by perturbation theory in r²SCAN, in cells with 2% less and more volume, with the shape and atoms relaxed", "program": "The DFT code, with our own scripts for the modes and their slopes", "known_error": "In our tests on 14 insulators without moments, half of 62 measured slopes, all under 10 cm⁻¹ per GPa, were met within 0.4, and nine in ten within 1.1."}, "notes": ["A Grüneisen parameter is −d ln ν/d ln V, and a slope is that times the frequency over the bulk modulus, both at zero pressure and 0 K.", "In our tests, two codes' Grüneisen parameters differed by up to 0.15 for lines above 170 cm⁻¹, and mostly by up to 0.4 for those from 90 to 150, and none under 90 was compared. For a line near 90 cm⁻¹ that pressure softens fast, they were −5.9 and −4.4.", "Polar modes are taken at their transverse frequencies.", "The values leave out spin–orbit coupling.", "The remaining notes are on the crystal's structure and ground state.", "With spin–orbit coupling a gap in r²SCAN is usually too narrow, so it needn't be nearer the real one than the gap without."], "values": {"highest_mode_slope_cm-1_per_GPa": 13.0, "highest_mode_gruneisen_parameter": 1.73, "least_gruneisen_parameter_of_modes_from_50_cm-1": -0.7, "modes": [{"frequency_cm-1": 93, "symmetry": "E", "allowed_in": "Raman and infrared", "gruneisen_parameter": -0.7, "slope_cm-1_per_GPa": -0.9, "kinetic_energy_and_motion": "As 49%, Sn 31%, Ge 18%"}, {"frequency_cm-1": 122, "symmetry": "B", "allowed_in": "Raman and infrared", "gruneisen_parameter": 0.2, "slope_cm-1_per_GPa": 0.3, "kinetic_energy_and_motion": "As 47%, Sn 45%"}, {"frequency_cm-1": 142, "symmetry": "B", "allowed_in": "Raman and infrared", "gruneisen_parameter": 0.0, "slope_cm-1_per_GPa": 0.1, "kinetic_energy_and_motion": "As 64%, Ge 30%"}, {"frequency_cm-1": 145, "symmetry": "E", "allowed_in": "Raman and infrared", "gruneisen_parameter": 0.1, "slope_cm-1_per_GPa": 0.3, "kinetic_energy_and_motion": "As 84%"}, {"frequency_cm-1": 187, "symmetry": "A", "allowed_in": "Raman", "gruneisen_parameter": 1.2, "slope_cm-1_per_GPa": 3.1, "kinetic_energy_and_motion": "As 100%"}, {"frequency_cm-1": 197, "symmetry": "A", "allowed_in": "Raman", "gruneisen_parameter": 1.12, "slope_cm-1_per_GPa": 3.1, "kinetic_energy_and_motion": "As 100%"}, {"frequency_cm-1": 219, "symmetry": "A", "allowed_in": "Raman", "gruneisen_parameter": 1.09, "slope_cm-1_per_GPa": 3.3, "kinetic_energy_and_motion": "As 100%"}, {"frequency_cm-1": 236, "symmetry": "E", "allowed_in": "Raman and infrared", "gruneisen_parameter": 1.09, "slope_cm-1_per_GPa": 3.6, "kinetic_energy_and_motion": "As 56%, Sn 41%"}, {"frequency_cm-1": 244, "symmetry": "B", "allowed_in": "Raman and infrared", "gruneisen_parameter": 1.08, "slope_cm-1_per_GPa": 3.7, "kinetic_energy_and_motion": "As 65%, Sn 30%"}, {"frequency_cm-1": 256, "symmetry": "B", "allowed_in": "Raman and infrared", "gruneisen_parameter": 1.21, "slope_cm-1_per_GPa": 4.3, "kinetic_energy_and_motion": "As 52%, Ge 47%"}, {"frequency_cm-1": 258, "symmetry": "E", "allowed_in": "Raman and infrared", "gruneisen_parameter": 1.21, "slope_cm-1_per_GPa": 4.3, "kinetic_energy_and_motion": "Ge 58%, As 39%"}, {"frequency_cm-1": 455, "symmetry": "E", "allowed_in": "Raman and infrared", "gruneisen_parameter": 1.79, "slope_cm-1_per_GPa": 11.3, "kinetic_energy_and_motion": "Be 96%; stretches Be–As"}, {"frequency_cm-1": 497, "symmetry": "E", "allowed_in": "Raman and infrared", "gruneisen_parameter": 1.51, "slope_cm-1_per_GPa": 10.4, "kinetic_energy_and_motion": "Be 92%; stretches Be–As"}, {"frequency_cm-1": 507, "symmetry": "B", "allowed_in": "Raman and infrared", "gruneisen_parameter": 1.55, "slope_cm-1_per_GPa": 11.0, "kinetic_energy_and_motion": "Be 92%; stretches Be–As"}, {"frequency_cm-1": 540, "symmetry": "B", "allowed_in": "Raman and infrared", "gruneisen_parameter": 1.73, "slope_cm-1_per_GPa": 13.0, "kinetic_energy_and_motion": "Be 94%; stretches Be–As"}], "bulk_modulus_GPa": 72, "percent_change_of_axes_for_1_percent_of_volume": {"a": 0.34, "c": 0.33}}, "structure": {"cell": {"a": 5.509, "c": 11.079}, "sites": [["Be", "2a", 0, 0, 0], ["Be", "2c", 0, 0.5, 0.25], ["Sn", "2b", 0, 0, 0.5], ["Ge", "2d", 0, 0.5, 0.75], ["As", "8g", 0.21, 0.2363, 0.1298]], "relaxed_in": "r²SCAN", "starting_structure": "a calculated one from the Open Quantum Materials Database"}, "ground_state": {"method": "r²SCAN", "program": "dft", "energy_above_hull_meV_per_atom": 11, "magnetic_order": "none"}, "notes_on_the_results": {"notes": ["A separate calculation of its harmonic spectrum, by frozen waves, found no imaginary mode at its own wavevectors.", "The remaining notes are on the crystal's structure and ground state.", "At its size, the gap in r²SCAN is typically 20 to 40% too narrow, by our tests, and can be under half the real one."]}, "run_times": {"this_property": ["r²SCAN relaxation in a fixed cell, 5 runs (8 atoms, 245 k-points): from 8 s (1 step) to 11 s (3 steps) on 16 vCPUs (AMD EPYC), summing to 47 s.", "r²SCAN DFPT Γ-point phonons with their ground state, 3 runs (8 atoms, 128 k-points): 18 to 20 s each on 16 vCPUs (AMD EPYC), summing to 58 s.", "Together these used 28 vCPU-minutes."]}}